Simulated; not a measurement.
{"formula": "PuO2", "space_group": "Fm-3m", "property": "phonon spectrum", "method": {"name": "harmonic phonons by finite displacements in r²SCAN", "program": "The DFT code for the forces and phonopy 4.13 for the interpolation, with our own scripts for the force constants and sums", "known_error": "Our tests against measurement had no spectrum whose electrons changed their state."}, "notes": ["Wavevectors q are in the reciprocal axes of the conventional cell.", "The vibrations are calculated without spin–orbit coupling, which can shift them with such heavy atoms.", "We haven't tested the vibrations of any compound of Np, Pu, Am or Cm against measurement.", "The remaining notes are on the crystal's structure and ground state.", "A partly filled 5f shell has several states in r²SCAN, and a calculation can end in one that is up to 0.1 eV per atom above the lowest, with another gap and another ranking of the magnetic orders.", "r²SCAN puts the filled 5f levels of plutonium too high and the empty ones too low, so the real gap may be much wider than r²SCAN's, as it was by 1.5 to 2 eV in our tests of three dioxides.", "With spin–orbit coupling a gap in r²SCAN is usually too narrow, so it needn't be nearer the real one than the gap without.", "r²SCAN can choose the wrong magnetic order, or give one to a crystal that really has none."], "caution": "Some of these results are doubtful; see the notes after them.", "values": {"has_imaginary_modes": null, "highest_frequency_cm-1": null, "mean_frequency_cm-1": null, "zero_point_energy_meV_per_atom": null, "vibrational_entropy_J_per_K_mol_atoms": null, "isochoric_heat_capacity_J_per_K_mol_atoms": null}, "structure": {"cell": {"a": 5.403}, "sites": [["Pu", "4a", 0, 0, 0], ["O", "8c", 0.25, 0.25, 0.25]], "relaxed_in": "r²SCAN", "starting_structure": "a measured one from the Crystallography Open Database"}, "measured": ["The measured standard entropy is 22.04 J/(K·mol of atoms), at 298 K (assessed by Konings et al., Journal of Physical and Chemical Reference Data, 2014).", "The measured highest Raman-active phonon that isn't an LO mode is 478 cm⁻¹, at 298 K, by Raman spectroscopy, on a polycrystal (Naji et al., arXiv:1603.03256, 2016).", "A measured entropy includes any share of the spins and of the conduction electrons, and what expansion adds, which a value at a fixed volume leaves out.", "A measured frequency includes anharmonicity, which a harmonic one leaves out, and a mode that the measurement doesn't see can lie higher."], "ground_state": {"method": "r²SCAN", "program": "dft", "energy_above_hull_meV_per_atom": 0, "magnetic_order": "antiferromagnetic"}, "notes_on_the_results": {"notes": ["The spectrum isn't settled, since shifts of the atoms by about 0.003 Å changed the energy or the moments by more than harmonic forces allow.", "So the following numbers, which the forces give all the same, don't count as values. They may be far off, and show neither that the crystal is stable nor that it would distort. They were found by frozen waves at 8 distinct wavevectors, interpolated by phonopy from a superlattice that is at least 10 Å across. Its magnetic state has less symmetry than its space group, as has any distortion that comes with it, which can split modes, and where it makes two kinds of one named point, the softer is listed. The lowest mode is 703i cm⁻¹ at q = (1/2, 0, 0).", "At Γ the optical modes are at 300, 317 (×2), 458 and 463 (×2) cm⁻¹. That is without the field of a longitudinal wave, with which the highest is 538 cm⁻¹. The whole spectrum's top is 711 cm⁻¹.", "On the zone's boundary, where a wave doubles the cell, the lowest mode at each point is 97 cm⁻¹ at L and 113 cm⁻¹ at X.", "With every imaginary mode, which is 13.9% of all, taken as a real one of the same size, the sums over the zone give a mean frequency of 299 cm⁻¹, a zero-point energy of 55.6 meV per atom, and at 298 K an entropy of 23.6 and a heat capacity of 20.4 J/(K·mol of atoms).", "The remaining notes are on the crystal's structure and ground state.", "The ground state's moments on plutonium are the spins alone, without the orbital moments that spin–orbit coupling brings. The real moments on plutonium, and their order, may be quite different, or they may vanish.", "A distortion to a lower symmetry strains the crystal by up to 0.9% and shifts atoms by up to 0.03 Å, which is averaged out in the structure that is given."]}, "run_times": {"this_property": ["r²SCAN single point, 7 runs (6 atoms, 256 k-points, spin-polarised): 21 s to 11 min each on 4 vCPUs (AMD EPYC), summing to 27 min.", "r²SCAN single point, 21 runs (spin-polarised): from 76 s (12 atoms, 128 k-points) to 14 min (24 atoms, 64 k-points) on 16 vCPUs (AMD EPYC), summing to 1.8 h.", "PBEsol+U single point, 5 runs (6 atoms, spin-polarised): from 4 s (64 k-points, light settings) to 11 s (500 k-points) on 4 vCPUs (AMD EPYC), summing to 31 s.", "PBEsol+U search for the lowest filling of the orbitals, 2 runs (6 atoms, 32 k-points, spin-polarised, light settings): 3 s to 3.0 min each on 4 vCPUs (AMD EPYC).", "PBEsol+U relaxation (6 atoms, 108 k-points, spin-polarised, 5 steps): 16 s on 4 vCPUs (AMD EPYC).", "PBEsol+U single point with band energies, 3 runs (6 atoms, 500 k-points, spin-polarised): from 10 s (bands at 11 k-points) to 13 s (bands at 99 k-points) on 4 vCPUs (AMD EPYC), summing to 35 s.", "PBEsol+U DFPT permittivity and Born charges with their ground state (6 atoms, 196 k-points, 256-point k-mesh for the field's response in a reduced basis, 672-point k-mesh for the sum of the electric susceptibility, spin-polarised): 3.1 min on 4 vCPUs (AMD EPYC).", "phonopy, phonon spectrum and thermal properties from given force constants (3 atoms): 3 s on 4 vCPUs (AMD EPYC).", "Together these used 31 vCPU-hours."]}}